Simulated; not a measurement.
{"material": "amorphous SiO₂/largely crystalline HfO₂ with an oxide layer of 75% Ga and 25% Tl", "family": "dipole layers between amorphous silica and largely crystalline hafnia", "design": {"dopant": "Tl", "codopant": "Ga", "share": 75}, "added_cations_1e14_per_cm2": {"Ga": 5.44, "Tl": 1.81}, "method": "Learned potentials made this structure. NEP89 quenched the two films, and PET-MAD relaxed them, and then, with every mass set to 25 u, melted the middle of the stack at 5000 K, held it at 3200 K for 4.5 ps, cooled it to 1400 K in 9 ps and then to 100 K, and relaxed it. r²SCAN at 500 eV (PAW, Γ point, dipole correction) then relaxed it for up to 12 steps, towards 0.12 eV/Å. Atoms tagged 0 stayed where the potentials put them, and those tagged 2 moved as one body. The undoped stacks' and crystalline oxides' values were calculated beforehand in the DFT code, with the same PAW files. A threshold shift is the vacuum step of a blank, which is the same stack with a layer of HfO₂, less this stack's.", "check_against_measurements": "This method missed its check: for six elements, differences between mean shifts were 0.32 V off, where 0.25 was allowed and predicting no change gives 0.44. That supports a large change's direction, and not its size. The other quantities are unchecked. No measured shift was compared for Ga. No measured shift was compared for Tl.", "limits": "There is no silicon channel, gate metal or fixed charge, and the layer was put at the interface by hand. The potentials have no explicit long-range electrostatics. PET-MAD's energies favour large dipoles more than r²SCAN's do, so it probably exaggerates differences between layers. The slab's free faces can set its gap. The melt's height is fixed by an assumed volume for each oxide, which the added thickness mostly repeats.", "note": "This is one small glass. Its step scatters from glass to glass by 0.6 to 1.2 V, depending on the layer, so only the mean of many is a prediction. A state's shares are as the DFT code divides it among the atoms, and another division would give other shares.", "zero_of_the_shifts": "The blank only adds HfO₂ to HfO₂, which should shift nothing, yet its vacuum step lies 0.26 ± 0.05 V from that of the stack with no layer, for an unknown cause. So the zero of these shifts is unsure by about that much, and those from the blank were mostly more negative than the measured ones.", "threshold_shift_of_all_cells_V": {"mean": -0.435, "standard_error": 0.077, "cells": 125, "mean_from_the_stack_with_no_layer": -0.174}, "r2SCAN": {"vacuum_step_hafnia_less_silica_eV": -0.766, "slab_gap_eV": 4.056, "highest_filled_state_shares": {"Si": 0.01, "O": 0.94, "Hf": 0.03, "Ga": 0.02, "Tl": 0.0}, "lowest_empty_state_shares": {"Si": 0.0, "O": 0.39, "Hf": 0.61, "Ga": 0.0, "Tl": 0.0}, "threshold_shift_V": 0.145, "largest_force_left_eV_per_angstrom": 0.058, "dopants": {"Ga": {"effective_coordination_number": 4.35, "oxygen_bond_angstrom": 1.882, "share_of_its_oxygens_on_Si": 0.3, "share_of_its_oxygens_on_Hf": 0.7}, "Tl": {"effective_coordination_number": 2.24, "oxygen_bond_angstrom": 2.577, "share_of_its_oxygens_on_Si": 1.0, "share_of_its_oxygens_on_Hf": 0.0}}, "Si_O_Si_bridges": 42, "oxygens_on_one_Si": 12, "O_O_bonds": 0}, "structure_from_the_learned_potentials": {"cell_angstrom": [10.5, 10.5, 29.0], "elements": "Si O O Si Si O O O O Si O O O Si O Si O Si O O O O Si O Si Si Si Si O O Si O O O Si Si Si Si O O O O Si O O O Si O O O O O O O O Si O O O O O O O O O Si O Si O Si O Si O O O Hf O O Hf O Hf Hf Hf O O Hf Hf O Hf O O O Hf O Hf O O O O O Hf Hf O O Hf O Hf O O O O O O Hf Hf O O Hf O O O O O Hf O Hf O O O Hf O Hf O O O Hf Hf O O Hf O O O O Ga Tl O O O Ga Ga Ga Ga O O O Ga O O Tl O O", "tags": "011110101110101011011100011100110011010010000101001111111101111000100001212211212121211222211211112122212211112111122122121122222212211212112121111111111111111111", "positions_angstrom": [[6.169, 8.598, 8.598], [0.242, 0.974, 17.957], [9.719, 3.112, 9.958], [9.841, 9.956, 11.018], [9.579, 3.316, 14.268], [3.147, 6.063, 6.839], [3.012, 4.98, 10.789], [7.966, 6.501, 6.095], [5.311, 8.471, 10.011], [7.618, 9.605, 13.151], [3.675, 7.127, 13.785], [3.481, 0.656, 8.258], [8.065, 3.009, 14.735], [1.668, 5.991, 7.529], [6.268, 9.492, 12.184], [1.436, 3.488, 6.229], [2.33, 0.985, 13.161], [0.606, 5.871, 15.18], [7.749, 8.847, 8.789], [9.986, 4.738, 14.969], [5.23, 0.713, 10.305], [2.121, 7.249, 11.526], [9.06, 3.06, 6.575], [9.16, 4.525, 7.22], [2.323, 1.757, 8.446], [10.497, 3.759, 11.265], [3.878, 7.55, 15.401], [1.807, 6.047, 10.52], [2.502, 4.258, 5.216], [5.231, 5.897, 5.438], [8.576, 7.664, 9.61], [9.632, 3.581, 12.619], [0.892, 1.212, 8.968], [1.892, 6.64, 9.008], [5.1, 9.74, 11.058], [2.152, 10.1, 12.365], [6.396, 6.218, 6.582], [3.599, 1.991, 13.365], [6.425, 4.864, 7.52], [9.197, 1.808, 7.608], [7.253, 0.04, 14.395], [5.918, 7.503, 7.438], [6.14, 3.351, 6.943], [2.119, 2.193, 6.894], [5.834, 2.175, 8.012], [3.028, 2.844, 9.405], [3.899, 4.96, 5.866], [3.587, 9.697, 11.677], [10.445, 3.09, 5.635], [4.702, 3.563, 6.194], [7.974, 1.39, 17.73], [3.938, 2.738, 11.932], [0.383, 5.294, 10.844], [1.397, 2.983, 11.446], [7.969, 8.122, 13.77], [2.879, 3.377, 10.924], [4.44, 6.153, 16.11], [9.212, 0.543, 9.974], [7.493, 2.953, 6.06], [4.997, 8.705, 15.397], [7.668, 6.748, 10.548], [9.757, 8.462, 10.402], [1.74, 5.381, 16.247], [9.209, 6.753, 8.426], [0.376, 6.528, 6.608], [5.028, 0.92, 8.677], [8.913, 10.116, 12.33], [9.854, 1.72, 9.091], [5.696, 10.062, 8.177], [9.309, 6.097, 6.978], [1.32, 4.409, 7.589], [2.209, 7.361, 13.135], [7.313, 10.237, 21.966], [7.099, 9.346, 18.232], [2.06, 2.501, 23.732], [5.564, 3.873, 22.256], [10.325, 7.228, 15.653], [9.022, 1.013, 19.943], [3.815, 6.456, 23.359], [2.122, 8.962, 20.124], [2.063, 3.871, 22.258], [7.149, 7.843, 19.593], [9.063, 9.123, 22.259], [3.728, 1.225, 18.089], [5.566, 5.311, 23.782], [7.31, 2.339, 19.623], [0.531, 7.642, 19.635], [7.312, 7.711, 21.775], [0.315, 6.458, 23.359], [0.31, 7.71, 21.774], [9.063, 7.752, 23.732], [5.52, 8.832, 20.264], [2.217, 10.415, 18.389], [5.565, 0.061, 23.782], [1.634, 4.73, 18.312], [1.758, 0.0, 16.243], [1.74, 8.901, 13.413], [8.973, 3.661, 20.185], [2.06, 7.751, 23.734], [0.588, 8.903, 18.098], [2.062, 9.122, 22.26], [7.315, 6.458, 23.358], [3.808, 7.71, 21.776], [7.366, 6.609, 16.141], [0.314, 1.208, 23.356], [0.313, 10.236, 21.968], [0.185, 2.19, 19.674], [5.62, 3.569, 20.141], [1.976, 1.209, 19.892], [3.736, 4.227, 18.184], [0.31, 2.459, 21.772], [2.424, 7.921, 15.963], [2.3, 6.509, 19.263], [7.014, 2.402, 16.272], [6.238, 5.572, 17.309], [9.063, 0.061, 23.782], [3.807, 2.459, 21.773], [3.541, 4.14, 16.075], [0.315, 4.987, 21.969], [2.064, 0.06, 23.783], [1.962, 3.7, 20.062], [5.561, 2.503, 23.728], [3.934, 9.206, 18.206], [3.874, 7.76, 19.604], [2.066, 5.31, 23.784], [3.814, 1.209, 23.357], [9.061, 2.503, 23.728], [3.814, 4.986, 21.969], [5.561, 7.752, 23.73], [9.064, 3.873, 22.256], [9.31, 9.39, 16.31], [7.314, 1.209, 23.355], [3.813, 10.235, 21.969], [5.729, 1.133, 19.517], [5.74, 0.814, 16.483], [5.563, 9.123, 22.258], [3.866, 2.585, 19.55], [7.309, 2.462, 21.772], [5.408, 6.773, 18.748], [9.026, 10.202, 18.218], [9.065, 5.311, 23.782], [9.104, 8.66, 19.898], [7.314, 4.988, 21.966], [2.07, 2.972, 16.908], [8.507, 7.888, 15.529], [6.418, 6.398, 12.894], [4.844, 1.118, 13.8], [7.427, 3.814, 17.865], [10.427, 3.58, 18.16], [9.012, 4.766, 18.665], [0.959, 1.683, 16.246], [5.386, 10.453, 18.122], [5.492, 10.371, 14.921], [5.567, 3.823, 16.191], [0.901, 10.25, 11.347], [0.03, 2.135, 14.782], [0.809, 8.854, 16.169], [7.778, 6.138, 18.778], [3.247, 3.18, 14.394], [7.095, 4.475, 10.244], [1.244, 6.208, 13.728], [10.446, 5.995, 18.711]]}, "structure_after_r2SCAN": {"cell_angstrom": [10.5, 10.5, 29.0], "elements": "Si O O Si Si O O O O Si O O O Si O Si O Si O O O O Si O Si Si Si Si O O Si O O O Si Si Si Si O O O O Si O O O Si O O O O O O O O Si O O O O O O O O O Si O Si O Si O Si O O O Hf O O Hf O Hf Hf Hf O O Hf Hf O Hf O O O Hf O Hf O O O O O Hf Hf O O Hf O Hf O O O O O O Hf Hf O O Hf O O O O O Hf O Hf O O O Hf O Hf O O O Hf Hf O O Hf O O O O Ga Tl O O O Ga Ga Ga Ga O O O Ga O O Tl O O", "tags": "011110101110101011011100011100110011010010000101001111111101111000100001212211212121211222211211112122212211112111122122121122222212211212112121111111111111111111", "positions_angstrom": [[6.169, 8.598, 8.598], [0.151, 1.302, 17.889], [9.716, 3.131, 9.931], [9.839, 9.986, 10.998], [9.487, 3.541, 14.199], [3.147, 6.063, 6.839], [2.99, 5.039, 10.785], [7.966, 6.501, 6.095], [5.297, 8.494, 10.01], [7.599, 9.685, 13.121], [3.62, 7.301, 13.768], [3.481, 0.656, 8.258], [7.961, 3.25, 14.636], [1.668, 5.991, 7.529], [6.245, 9.543, 12.173], [1.436, 3.488, 6.229], [2.338, 1.099, 13.126], [0.51, 6.092, 15.116], [7.749, 8.847, 8.789], [9.877, 4.972, 14.894], [5.231, 0.74, 10.297], [2.11, 7.338, 11.49], [9.06, 3.06, 6.575], [9.16, 4.525, 7.22], [2.323, 1.757, 8.446], [10.468, 3.832, 11.219], [3.811, 7.789, 15.37], [1.791, 6.108, 10.523], [2.502, 4.258, 5.216], [5.231, 5.897, 5.438], [8.589, 7.676, 9.61], [9.558, 3.744, 12.551], [0.892, 1.212, 8.968], [1.892, 6.64, 9.008], [5.084, 9.772, 11.047], [2.137, 10.219, 12.332], [6.396, 6.218, 6.582], [3.59, 2.126, 13.342], [6.425, 4.864, 7.52], [9.197, 1.808, 7.608], [7.26, 0.158, 14.34], [5.918, 7.503, 7.438], [6.14, 3.351, 6.943], [2.119, 2.193, 6.894], [5.834, 2.175, 8.012], [3.003, 2.87, 9.396], [3.899, 4.96, 5.866], [3.568, 9.768, 11.661], [10.445, 3.09, 5.635], [4.702, 3.563, 6.194], [7.908, 1.719, 17.666], [3.929, 2.84, 11.898], [0.361, 5.363, 10.807], [1.364, 3.058, 11.44], [7.941, 8.219, 13.767], [2.844, 3.439, 10.902], [4.363, 6.404, 16.091], [9.185, 0.552, 9.952], [7.493, 2.953, 6.06], [4.951, 8.92, 15.343], [7.676, 6.781, 10.561], [9.774, 8.489, 10.384], [1.659, 5.622, 16.166], [9.209, 6.753, 8.426], [0.376, 6.528, 6.608], [5.028, 0.92, 8.677], [8.912, 10.147, 12.306], [9.854, 1.72, 9.091], [5.696, 10.062, 8.177], [9.309, 6.097, 6.978], [1.32, 4.409, 7.589], [2.164, 7.507, 13.092], [7.232, 10.606, 21.89], [7.02, 9.679, 18.16], [1.978, 2.87, 23.655], [5.482, 4.242, 22.18], [10.267, 7.461, 15.606], [8.952, 1.355, 19.884], [3.734, 6.825, 23.283], [2.046, 9.325, 20.049], [1.982, 4.24, 22.182], [7.061, 8.183, 19.529], [8.981, 9.492, 22.182], [3.683, 1.544, 18.031], [5.484, 5.68, 23.706], [7.241, 2.685, 19.558], [0.456, 7.985, 19.568], [7.23, 8.08, 21.698], [0.234, 6.827, 23.283], [0.229, 8.079, 21.698], [8.982, 8.121, 23.656], [5.438, 9.199, 20.184], [2.149, 10.748, 18.324], [5.484, 0.43, 23.705], [1.563, 5.094, 18.258], [1.678, 0.278, 16.185], [1.679, 9.037, 13.369], [8.902, 4.018, 20.106], [1.979, 8.12, 23.658], [0.548, 9.216, 18.029], [1.981, 9.491, 22.184], [7.234, 6.827, 23.282], [3.726, 8.079, 21.699], [7.284, 6.851, 16.141], [0.232, 1.578, 23.28], [0.232, 10.605, 21.892], [0.109, 2.538, 19.596], [5.543, 3.93, 20.053], [1.898, 1.564, 19.804], [3.66, 4.549, 18.107], [0.228, 2.828, 21.696], [2.368, 8.188, 15.927], [2.215, 6.857, 19.211], [6.932, 2.699, 16.211], [6.118, 5.855, 17.309], [8.982, 0.43, 23.706], [3.725, 2.828, 21.696], [3.458, 4.366, 16.011], [0.234, 5.356, 21.893], [1.982, 0.429, 23.706], [1.88, 4.053, 19.986], [5.479, 2.872, 23.651], [3.86, 9.529, 18.124], [3.794, 8.111, 19.542], [1.985, 5.679, 23.707], [3.732, 1.578, 23.281], [8.979, 2.872, 23.652], [3.732, 5.355, 21.892], [5.48, 8.121, 23.654], [8.982, 4.242, 22.18], [9.248, 9.634, 16.284], [7.233, 1.578, 23.279], [3.731, 10.604, 21.892], [5.669, 1.483, 19.446], [5.703, 1.084, 16.408], [5.481, 9.492, 22.181], [3.794, 2.925, 19.473], [7.227, 2.831, 21.695], [5.316, 7.109, 18.717], [8.941, 10.531, 18.155], [8.983, 5.68, 23.706], [9.024, 9.001, 19.81], [7.233, 5.357, 21.89], [2.003, 3.231, 16.876], [8.453, 8.112, 15.545], [6.407, 6.46, 13.026], [4.867, 1.294, 13.751], [7.362, 4.126, 17.792], [10.355, 3.937, 18.081], [8.936, 5.116, 18.578], [0.893, 1.963, 16.183], [5.314, 10.776, 18.069], [5.509, 10.564, 14.886], [5.48, 4.088, 16.151], [0.889, 10.349, 11.309], [-0.055, 2.375, 14.721], [0.755, 9.113, 16.116], [7.668, 6.442, 18.769], [3.213, 3.321, 14.357], [7.042, 4.515, 10.328], [1.169, 6.379, 13.67], [10.358, 6.355, 18.627]]}, "run_times": ["melt and quench of 2 cells with the learned potential PET-MAD, 64 runs (162 atoms): 3,101 to 7,456 s each on 4 vCPUs (AMD EPYC, Intel Xeon).", "r²SCAN relaxation, 126 runs (162 atoms): 112 to 1,014 s each on 16 vCPUs (AMD EPYC, Intel Xeon).", "HSE06 single point, 4 runs (162 atoms): 435 to 557 s each on 16 vCPUs (AMD EPYC)."]}